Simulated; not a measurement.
{"formula": "Sr2SbH", "space_group": "P4/nmm", "property": "lattice thermal conductivity", "of": {"temperature_K": 300}, "method": {"name": "the phonons' Boltzmann equation with three-phonon, four-phonon and isotope scattering, and wave-like tunnelling between branches, on forces from r²SCAN+rVV10", "program": "The DFT code, phono3py 4.13 and FourPhonon 1.3, with our own scripts for the force constants", "known_error": "In our test of r²SCAN near 300 K on 44 crystals that are bonded in three dimensions, it lay typically 13% above single crystals' measured values and 50% above polycrystals', and one in ten was off by a factor of 2. None of those was a metal or a magnet, or held hydrogen."}, "notes": ["The crystal is taken as perfectly ordered, and any mixing of its elements on one kind of site, as in a solid solution, would usually lower the conductivity, and greatly if their masses differ widely.", "The conductivity is a mean over directions, for the perfect lattice as it is at 0 K, whether or not that survives to this temperature.", "The force constants were fitted to the forces in 90 randomly displaced supercells, with Born charges found by perturbation theory with r²SCAN.", "The strongest bonds set the cubic forces' share, which says little of a loosely held atom.", "The carriers' medians are weighted by the heat that each mode carries, and that of the free path needn't be the product of the other two. These medians follow whichever modes still carry the heat, so more scattering can raise them.", "Branches are counted from the lowest at each wavevector.", "The phonons' mesh has 1,183 wavevectors, and a listed mode's share of the heat is that of all its equivalent wavevectors together. The modes nearest Γ also stand for the longer waves that the mesh misses, so their shares, and those of the lowest frequencies, depend on the mesh. The four-phonon rates are sampled at random, so the lifetime and share of a mode that is scattered mostly that way can be far off.", "Tunnelling between branches is in the conductivity, and is left out of the shares of the heat and of the medians.", "The grains' walls are taken to scatter every phonon. The values by axis within one grain include tunnelling.", "Hydrogen's zero-point motion is large, and its effect on the force constants is left out. In our test, r²SCAN gave LiH 1.5 times its measured conductivity, and NaH 3 times a pressed pellet's.", "An element's sites are numbered in the order in which the structure lists them.", "Wavevectors q are in the reciprocal axes of the conventional cell.", "The values leave out spin–orbit coupling.", "The remaining notes are on the crystal's structure and ground state.", "The gap in r²SCAN+rVV10 is typically 20 to 30% too narrow, by our tests.", "With spin–orbit coupling a gap in r²SCAN+rVV10 is usually too narrow, so it needn't be nearer the real one than the gap without."], "values": {"conductivity_W_per_m_K": 4.2, "conductivity_by_axis_W_per_m_K": {"a": 4.8, "b": 4.8, "c": 3.1}, "isotopically_pure_conductivity_W_per_m_K": 4.3, "conductivity_in_100_nm_grains_W_per_m_K": 3.4, "conductivity_by_axis_within_one_100_nm_grain_W_per_m_K": {"a": 3.9, "b": 3.9, "c": 2.4}, "frequency_below_which_heat_is_carried_in_100_nm_grains_cm-1": {"50%": 74, "90%": 127}, "percent_of_heat_by_the_lowest_three_branches_in_100_nm_grains": 44, "lattice_thermal_diffusivity_mm2_per_s": 3.4, "isochoric_heat_capacity_MJ_per_m3_K": 1.25, "heat_carriers": {"median_free_path_nm": 17, "median_speed_km_per_s": 1.8, "median_lifetime_ps": 10, "percent_of_heat_capacity_that_carries_half_the_heat": 6.3}, "frequency_below_which_heat_is_carried_cm-1": {"50%": 68, "90%": 123}, "percent_of_heat_by_frequency_cm-1": {"0 to 20": 5, "20 to 40": 16, "40 to 60": 19, "60 to 80": 21, "80 to 100": 17, "100 to 120": 11, "120 to 140": 7, "over 140": 5}, "percent_of_heat_by_branch": {"1": 16, "2": 16, "3": 19, "4": 8, "5": 6, "6": 5, "7 to 24": 31}, "modes_that_carry_the_most_heat": [{"branch": 3, "at": "q = (1/13, 0, 1/7)", "equivalent_wavevectors": 8, "frequency_cm-1": 30, "speed_km_per_s": 4.0, "lifetime_ps": 24, "percent_of_heat": 2.0}, {"branch": 3, "at": "q = (1/13, 0, 0)", "equivalent_wavevectors": 4, "frequency_cm-1": 21, "speed_km_per_s": 3.9, "lifetime_ps": 42, "percent_of_heat": 1.9}, {"branch": 3, "at": "q = (2/13, 1/13, 1/7)", "equivalent_wavevectors": 16, "frequency_cm-1": 50, "speed_km_per_s": 3.5, "lifetime_ps": 13, "percent_of_heat": 1.2}, {"branch": 1, "at": "q = (1/13, 0, 0)", "equivalent_wavevectors": 4, "frequency_cm-1": 12, "speed_km_per_s": 2.3, "lifetime_ps": 74, "percent_of_heat": 1.1}, {"branch": 3, "at": "q = (1/13, 1/13, 1/7)", "equivalent_wavevectors": 8, "frequency_cm-1": 37, "speed_km_per_s": 3.8, "lifetime_ps": 16, "percent_of_heat": 1.1}, {"branch": 2, "at": "q = (1/13, 0, 1/7)", "equivalent_wavevectors": 8, "frequency_cm-1": 21, "speed_km_per_s": 2.7, "lifetime_ps": 30, "percent_of_heat": 1.1}, {"branch": 1, "at": "q = (1/13, 0, 1/7)", "equivalent_wavevectors": 8, "frequency_cm-1": 19, "speed_km_per_s": 2.6, "lifetime_ps": 28, "percent_of_heat": 0.9}, {"branch": 3, "at": "q = (3/13, 1/13, 1/7)", "equivalent_wavevectors": 16, "frequency_cm-1": 65, "speed_km_per_s": 2.9, "lifetime_ps": 14, "percent_of_heat": 0.9}], "heat_capacity_weighted_anharmonic_linewidth_percent_of_frequency": 1.2, "cubic_forces_at_classical_thermal_displacements_percent_of_harmonic": 18, "four_phonon_percent_of_heat_carrying_phonons_scattering": 20, "tunnelling_percent_of_conductivity": 2}, "structure": {"origin_choice": 2, "cell": {"a": 4.845, "c": 9.138}, "sites": [["Sr", "2a", 0.75, 0.25, 0], ["Sr", "2c", 0.25, 0.25, 0.3547], ["Sb", "2c", 0.25, 0.25, 0.7248], ["H", "2c", 0.25, 0.25, 0.0858]], "relaxed_in": "r²SCAN+rVV10", "starting_structure": "a calculated one, made by putting other elements into a structure from the Materials Project or the Crystallography Open Database and relaxing it with the learned potential PET-OMat"}, "ground_state": {"method": "r²SCAN+rVV10", "program": "dft", "energy_above_hull_meV_per_atom": 0, "magnetic_order": "none"}, "notes_on_the_results": {"notes": ["The conductivity would be 34% higher without four-phonon scattering, and 1% lower in the relaxation-time approximation.", "Our own correction for the longest sound waves, which phono3py's mesh samples poorly, gives 5% of the conductivity.", "By the fitted force constants, the lowest optical mode at Γ is 63 cm⁻¹, moving the atoms mostly perpendicular to c, with 64% of its kinetic energy on Sb and 36% on Sr (36% on Sr2); and the lowest mode of the waves that double the cell, at Z, is 35 cm⁻¹, moving the atoms mostly perpendicular to c, with 56% of its kinetic energy on Sr (40% on Sr1 and 16% on Sr2) and 43% on Sb. Under 40 cm⁻¹ the fit can be off by tens of cm⁻¹, and can hide a weak instability. A mode can be low because its atoms are heavy, so these shares needn't show which atom is held most loosely.", "A separate calculation of its harmonic spectrum, by frozen waves, found no imaginary mode at its own wavevectors."]}, "run_times": {"this_property": ["Drawing of randomly displaced supercells: 1 s on 4 vCPUs (AMD EPYC).", "r²SCAN+rVV10 single point, 80 runs: from 5 s (32 atoms, 2×2×2 k-mesh) to 31 s (40 atoms, 8 k-points) on 16 vCPUs, summing to 17 min.", "r²SCAN+rVV10 single point, 14 runs (24 atoms, 12 k-points): 11 to 30 s each on 4 vCPUs, summing to 6.2 min.", "r²SCAN DFPT permittivity and Born charges with their ground state (8 atoms, 64 k-points, further k-points of its own for the field's response): 77 s on 4 vCPUs (Intel Xeon).", "phono3py and FourPhonon, phonon Boltzmann transport with three-phonon scattering and randomly sampled four-phonon processes, after a fit of force constants to given forces (8 atoms, 1,183 three-phonon q-points): 1.9 min on 16 vCPUs (AMD EPYC).", "Together these used 5.6 vCPU-hours."]}}